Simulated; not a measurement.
{"formula": "Au3InSb2", "space_group": "I4/mmm", "property": "band gap", "method": {"name": "HSE06, without phonons or spin–orbit coupling, but for the values that name the coupling", "program": "dft", "known_error": "In our tests HSE06 closed several narrow gaps, of up to 0.3 eV, and an optical one of 0.75 eV. A zero can also be false where the real crystal has a lower symmetry."}, "structure": {"cell": {"a": 3.979, "c": 17.599}, "sites": [["Au", "2a", 0, 0, 0], ["Au", "4e", 0, 0, 0.3291], ["In", "2b", 0, 0, 0.5], ["Sb", "4e", 0, 0, 0.1555]], "relaxed_in": "r²SCAN", "starting_structure": "a calculated one from the Alexandria database"}, "values": {"band_gap_eV": 0.0, "band_gap_with_spin_orbit_eV": 0.0}, "ground_state": {"method": "r²SCAN", "program": "dft", "energy_above_hull_meV_per_atom": 30, "band_gap_eV": 0.0, "band_gap_with_spin_orbit_eV": 0.0, "magnetic_order": "none"}, "notes_on_the_results": {"notes": ["When HSE06 is made self-consistent with spin–orbit coupling, there is still no gap."]}, "run_times": {"this_property": ["HSE06 single point with band energies (6 atoms, 147 k-points, bands at 9 k-points): 24 s on 16 vCPUs (AMD EPYC).", "r²SCAN+SOC single point with band energies (6 atoms, 243 k-points, with a search for the band edges over many further k-points): 14 s on 16 vCPUs (AMD EPYC).", "HSE06+SOC single point with band energies (6 atoms, 147 k-points, bands at 3 k-points): 3.0 min on 16 vCPUs (AMD EPYC).", "Together these used 58 vCPU-minutes."]}}